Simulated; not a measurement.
{"material": "amorphous Ti₀.₈La₀.₂O₁.₉ on 4H-SiC", "family": "amorphous insulators on GaN and silicon carbide", "design": {"channel": "4H-SiC", "host": "Ti", "guest": "La", "share": 0.2, "nitrogen": 0}, "what": "one periodic stack of amorphous Ti₀.₈La₀.₂O₁.₉ and 4H-SiC(0001), with two interfaces", "formula": "La6Ti24C120H24O69Si120", "method": "Quenched from the melt with the learned potential PET-MAD, and partly relaxed in r²SCAN with the channel's inner planes held. The barriers use this stack's line-up, HSE06 edges for the channel, and dielectric-dependent PBE0 edges for the vibrating glass. The channel is two mirrored halves, whose backs are capped with hydrogen and face each other across a gap.", "check_against_measurements": {"summary": "Barriers for holes were compared with 18 photoemission values from three groups, mostly of simple oxides on GaN. A change of insulator within one group's values was 0.63 eV off, against 1.03 eV for predicting no change, but among the metal oxides alone it was hardly better than predicting no change. Barriers for electrons failed the same check (1.6 eV off, no better than no change), and oxynitrides, the interface's own dipole and the other properties are unchecked.", "properties": {"barrier for holes": {"bar": "missed, with an error in a change of 0.63 eV, where 0.5 was allowed and predicting no change gives 1.03", "least_change_taken_as_resolved": "0.65 eV"}}, "failed": {"barrier for electrons": "an error in a change of 1.63 eV, against a bar of 0.50 and 1.60 for predicting no change"}}, "known_limit": "Against 12 measured cases on GaN and SiC, ten of this method's conduction edges were within about 0.8 eV, as often high as low. MgO's was about 3 eV too low, and that of an oxide of Al and Ti 1.5 eV too high. So a change in the barrier for electrons between insulators was no better than predicting none.", "caveats": ["By our own rule, a cell is partly crystallised if its cations' strongest Bragg peak is over half a perfect crystal's. Glassy ones have 0.15 to 0.4 of it, and some lie between.", "The hybrid's gaps of these glasses can miss those of real films by about 2 eV either way. Silica's is 9.9 eV against a measured 8.9 (Afanas'ev and Stesmans, 2000), and MgO's barriers on GaN are 2.3 eV for holes and 0.1 for electrons, against a measured 1.2 and 2.8 (Supardan and colleagues, 2019)."], "quench_ps": 13.8, "partly_crystallised": false, "strongest_bragg_peak_of_the_cations": 0.253, "barriers_ev": {"electrons": -0.116, "holes": 1.813}, "r2scan_gap_at_one_k_point_ev": 1.893, "largest_force_left_ev_angstrom": 0.075, "structure_from_learned_potential": {"lattice_angstrom": [[9.228, 5.328, 0.0], [-9.228, 5.328, 0.0], [0.0, 0.0, 43.298]], "sites_fractional": [["Si", 0.9984, 0.4986, 0.6325], ["Si", 0.1672, 0.8357, 0.6356], ["Si", 0.0019, 0.003, 0.6351], ["Si", 0.1634, 0.3349, 0.6326], ["Si", 0.333, 0.6685, 0.6322], ["Si", 0.3311, 0.1689, 0.6336], ["Si", 0.4977, 0.5011, 0.6318], ["Si", 0.6657, 0.8353, 0.6318], ["Si", 0.5082, 0.0053, 0.6345], ["Si", 0.6648, 0.3355, 0.6317], ["Si", 0.8337, 0.6662, 0.6325], ["Si", 0.836, 0.1704, 0.6324], ["C", 0.166, 0.6689, 0.6194], ["C", 0.3364, 0.0023, 0.6206], ["C", 0.1654, 0.1683, 0.6186], ["C", 0.3316, 0.5007, 0.6183], ["C", 0.4998, 0.8363, 0.6181], ["C", 0.4971, 0.3344, 0.6181], ["C", 0.6668, 0.6676, 0.6182], ["C", 0.8345, 0.0011, 0.6192], ["C", 0.6688, 0.1701, 0.6183], ["C", 0.833, 0.5009, 0.6178], ["C", 0.0005, 0.8352, 0.6198], ["C", 0.0003, 0.3347, 0.6172], ["Si", 0.1665, 0.6675, 0.5753], ["Si", 0.3339, 0.0002, 0.5758], ["Si", 0.1662, 0.1667, 0.5751], ["Si", 0.3327, 0.4998, 0.5746], ["Si", 0.4998, 0.8342, 0.5747], ["Si", 0.499, 0.3332, 0.5746], ["Si", 0.6668, 0.6668, 0.5746], ["Si", 0.834, 0.0002, 0.5751], ["Si", 0.6668, 0.167, 0.5748], ["Si", 0.8334, 0.5002, 0.5745], ["Si", 0.0003, 0.8339, 0.5755], ["Si", 0.0, 0.3334, 0.5743], ["C", 0.1667, 0.5, 0.5604], ["C", 0.3333, 0.8333, 0.5604], ["C", 0.1667, 1.0, 0.5604], ["C", 0.3333, 0.3333, 0.5604], ["C", 0.5, 0.6667, 0.5604], ["C", 0.5, 0.1667, 0.5604], ["C", 0.6667, 0.5, 0.5604], ["C", 0.8333, 0.8333, 0.5604], ["C", 0.6667, 1.0, 0.5604], ["C", 0.8333, 0.3333, 0.5604], ["C", 0.0, 0.6667, 0.5604], ["C", 0.0, 0.1667, 0.5604], ["Si", 0.1667, 0.5, 0.5166], ["Si", 0.3333, 0.8333, 0.5166], ["Si", 0.1667, 1.0, 0.5166], ["Si", 0.3333, 0.3333, 0.5166], ["Si", 0.5, 0.6667, 0.5166], ["Si", 0.5, 0.1667, 0.5166], ["Si", 0.6667, 0.5, 0.5166], ["Si", 0.8333, 0.8333, 0.5166], ["Si", 0.6667, 1.0, 0.5166], ["Si", 0.8333, 0.3333, 0.5166], ["Si", 0.0, 0.6667, 0.5166], ["Si", 0.0, 0.1667, 0.5166], ["C", 0.1667, 0.6667, 0.502], ["C", 0.3333, 0.0, 0.502], ["C", 0.1667, 0.1667, 0.502], ["C", 0.3333, 0.5, 0.502], ["C", 0.5, 0.8333, 0.502], ["C", 0.5, 0.3333, 0.502], ["C", 0.6667, 0.6667, 0.502], ["C", 0.8333, 0.0, 0.502], ["C", 0.6667, 0.1667, 0.502], ["C", 0.8333, 0.5, 0.502], ["C", 0.0, 0.8333, 0.502], ["C", 0.0, 0.3333, 0.502], ["Si", 0.1667, 0.6667, 0.4584], ["Si", 0.3333, 0.0, 0.4584], ["Si", 0.1667, 0.1667, 0.4584], ["Si", 0.3333, 0.5, 0.4584], ["Si", 0.5, 0.8333, 0.4584], ["Si", 0.5, 0.3333, 0.4584], ["Si", 0.6667, 0.6667, 0.4584], ["Si", 0.8333, 0.0, 0.4584], ["Si", 0.6667, 0.1667, 0.4584], ["Si", 0.8333, 0.5, 0.4584], ["Si", 0.0, 0.8333, 0.4584], ["Si", 0.0, 0.3333, 0.4584], ["C", 1.0, 0.5, 0.444], ["C", 0.1667, 0.8333, 0.444], ["C", 0.0, 0.0, 0.444], ["C", 0.1667, 0.3333, 0.444], ["C", 0.3333, 0.6667, 0.444], ["C", 0.3333, 0.1667, 0.444], ["C", 0.5, 0.5, 0.444], ["C", 0.6667, 0.8333, 0.444], ["C", 0.5, 1.0, 0.444], ["C", 0.6667, 0.3333, 0.444], ["C", 0.8333, 0.6667, 0.444], ["C", 0.8333, 0.1667, 0.444], ["Si", 1.0, 0.5, 0.4003], ["Si", 0.1667, 0.8333, 0.4003], ["Si", 0.0, 0.0, 0.4003], ["Si", 0.1667, 0.3333, 0.4003], ["Si", 0.3333, 0.6667, 0.4003], ["Si", 0.3333, 0.1667, 0.4003], ["Si", 0.5, 0.5, 0.4003], ["Si", 0.6667, 0.8333, 0.4003], ["Si", 0.5, 1.0, 0.4003], ["Si", 0.6667, 0.3333, 0.4003], ["Si", 0.8333, 0.6667, 0.4003], ["Si", 0.8333, 0.1667, 0.4003], ["C", 0.1667, 0.6667, 0.3857], ["C", 0.3333, 0.0, 0.3857], ["C", 0.1667, 0.1667, 0.3857], ["C", 0.3333, 0.5, 0.3857], ["C", 0.5, 0.8333, 0.3857], ["C", 0.5, 0.3333, 0.3857], ["C", 0.6667, 0.6667, 0.3857], ["C", 0.8333, 0.0, 0.3857], ["C", 0.6667, 0.1667, 0.3857], ["C", 0.8333, 0.5, 0.3857], ["C", 0.0, 0.8333, 0.3857], ["C", 0.0, 0.3333, 0.3857], ["H", 0.1667, 0.6667, 0.361], ["H", 0.3333, 0.0, 0.361], ["H", 0.1667, 0.1667, 0.361], ["H", 0.3333, 0.5, 0.361], ["H", 0.5, 0.8333, 0.361], ["H", 0.5, 0.3333, 0.361], ["H", 0.6667, 0.6667, 0.361], ["H", 0.8333, 0.0, 0.361], ["H", 0.6667, 0.1667, 0.361], ["H", 0.8333, 0.5, 0.361], ["H", 0.0, 0.8333, 0.361], ["H", 0.0, 0.3333, 0.361], ["Si", 0.0005, 0.5045, 0.9999], ["Si", 0.1623, 0.8313, 0.9998], ["Si", 0.0013, 0.9997, 0.9998], ["Si", 0.1683, 0.3361, 0.0003], ["Si", 0.3341, 0.6704, 0.9975], ["Si", 0.3327, 0.1693, 0.0012], ["Si", 0.5003, 0.5037, 0.0011], ["Si", 0.6681, 0.8396, 0.9995], ["Si", 0.5004, 0.0086, 0.998], ["Si", 0.6683, 0.3376, 0.0001], ["Si", 0.8336, 0.6719, 0.9998], ["Si", 0.8325, 0.1707, 1.0], ["C", 0.1677, 0.6681, 0.0141], ["C", 0.3315, 0.0011, 0.0136], ["C", 0.166, 0.1685, 0.0146], ["C", 0.3339, 0.5038, 0.0143], ["C", 0.4996, 0.8395, 0.0128], ["C", 0.5009, 0.3362, 0.0146], ["C", 0.6666, 0.6702, 0.0142], ["C", 0.8363, 0.0048, 0.0139], ["C", 0.6659, 0.1701, 0.0145], ["C", 0.8338, 0.5042, 0.0144], ["C", 0.9989, 0.8343, 0.0152], ["C", 0.0015, 0.3371, 0.0135], ["Si", 0.167, 0.6668, 0.0578], ["Si", 0.3332, 0.9998, 0.0578], ["Si", 0.1663, 0.1667, 0.0583], ["Si", 0.3334, 0.5011, 0.058], ["Si", 0.4996, 0.8346, 0.0571], ["Si", 0.5003, 0.3338, 0.0584], ["Si", 0.6667, 0.6673, 0.058], ["Si", 0.8339, 0.0008, 0.0578], ["Si", 0.6661, 0.1668, 0.058], ["Si", 0.8336, 0.5009, 0.0581], ["Si", 0.9996, 0.8332, 0.0583], ["Si", 0.0004, 0.3341, 0.0578], ["C", 0.1667, 0.5, 0.0726], ["C", 0.3333, 0.8333, 0.0726], ["C", 0.1667, 1.0, 0.0726], ["C", 0.3333, 0.3333, 0.0726], ["C", 0.5, 0.6667, 0.0726], ["C", 0.5, 0.1667, 0.0726], ["C", 0.6667, 0.5, 0.0726], ["C", 0.8333, 0.8333, 0.0726], ["C", 0.6667, 1.0, 0.0726], ["C", 0.8333, 0.3333, 0.0726], ["C", 0.0, 0.6667, 0.0726], ["C", 0.0, 0.1667, 0.0726], ["Si", 0.1667, 0.5, 0.1163], ["Si", 0.3333, 0.8333, 0.1163], ["Si", 0.1667, 1.0, 0.1163], ["Si", 0.3333, 0.3333, 0.1163], ["Si", 0.5, 0.6667, 0.1163], ["Si", 0.5, 0.1667, 0.1163], ["Si", 0.6667, 0.5, 0.1163], ["Si", 0.8333, 0.8333, 0.1163], ["Si", 0.6667, 1.0, 0.1163], ["Si", 0.8333, 0.3333, 0.1163], ["Si", 0.0, 0.6667, 0.1163], ["Si", 0.0, 0.1667, 0.1163], ["C", 0.1667, 0.6667, 0.1309], ["C", 0.3333, 0.0, 0.1309], ["C", 0.1667, 0.1667, 0.1309], ["C", 0.3333, 0.5, 0.1309], ["C", 0.5, 0.8333, 0.1309], ["C", 0.5, 0.3333, 0.1309], ["C", 0.6667, 0.6667, 0.1309], ["C", 0.8333, 0.0, 0.1309], ["C", 0.6667, 0.1667, 0.1309], ["C", 0.8333, 0.5, 0.1309], ["C", 0.0, 0.8333, 0.1309], ["C", 0.0, 0.3333, 0.1309], ["Si", 0.1667, 0.6667, 0.1745], ["Si", 0.3333, 0.0, 0.1745], ["Si", 0.1667, 0.1667, 0.1745], ["Si", 0.3333, 0.5, 0.1745], ["Si", 0.5, 0.8333, 0.1745], ["Si", 0.5, 0.3333, 0.1745], ["Si", 0.6667, 0.6667, 0.1745], ["Si", 0.8333, 0.0, 0.1745], ["Si", 0.6667, 0.1667, 0.1745], ["Si", 0.8333, 0.5, 0.1745], ["Si", 0.0, 0.8333, 0.1745], ["Si", 0.0, 0.3333, 0.1745], ["C", 1.0, 0.5, 0.1889], ["C", 0.1667, 0.8333, 0.1889], ["C", 0.0, 0.0, 0.1889], ["C", 0.1667, 0.3333, 0.1889], ["C", 0.3333, 0.6667, 0.1889], ["C", 0.3333, 0.1667, 0.1889], ["C", 0.5, 0.5, 0.1889], ["C", 0.6667, 0.8333, 0.1889], ["C", 0.5, 1.0, 0.1889], ["C", 0.6667, 0.3333, 0.1889], ["C", 0.8333, 0.6667, 0.1889], ["C", 0.8333, 0.1667, 0.1889], ["Si", 1.0, 0.5, 0.2326], ["Si", 0.1667, 0.8333, 0.2326], ["Si", 0.0, 0.0, 0.2326], ["Si", 0.1667, 0.3333, 0.2326], ["Si", 0.3333, 0.6667, 0.2326], ["Si", 0.3333, 0.1667, 0.2326], ["Si", 0.5, 0.5, 0.2326], ["Si", 0.6667, 0.8333, 0.2326], ["Si", 0.5, 1.0, 0.2326], ["Si", 0.6667, 0.3333, 0.2326], ["Si", 0.8333, 0.6667, 0.2326], ["Si", 0.8333, 0.1667, 0.2326], ["C", 0.1667, 0.6667, 0.2472], ["C", 0.3333, 0.0, 0.2472], ["C", 0.1667, 0.1667, 0.2472], ["C", 0.3333, 0.5, 0.2472], ["C", 0.5, 0.8333, 0.2472], ["C", 0.5, 0.3333, 0.2472], ["C", 0.6667, 0.6667, 0.2472], ["C", 0.8333, 0.0, 0.2472], ["C", 0.6667, 0.1667, 0.2472], ["C", 0.8333, 0.5, 0.2472], ["C", 0.0, 0.8333, 0.2472], ["C", 0.0, 0.3333, 0.2472], ["H", 0.1667, 0.6667, 0.2719], ["H", 0.3333, 0.0, 0.2719], ["H", 0.1667, 0.1667, 0.2719], ["H", 0.3333, 0.5, 0.2719], ["H", 0.5, 0.8333, 0.2719], ["H", 0.5, 0.3333, 0.2719], ["H", 0.6667, 0.6667, 0.2719], ["H", 0.8333, 0.0, 0.2719], ["H", 0.6667, 0.1667, 0.2719], ["H", 0.8333, 0.5, 0.2719], ["H", 0.0, 0.8333, 0.2719], ["H", 0.0, 0.3333, 0.2719], ["O", 0.0356, 0.2165, 0.7242], ["Ti", 0.942, 0.0902, 0.7567], ["O", 0.3199, 0.1745, 0.6715], ["O", 0.0247, 0.223, 0.893], ["O", 0.7741, 0.1223, 0.8516], ["O", 0.385, 0.5857, 0.8212], ["O", 0.1327, 0.4913, 0.7828], ["Ti", 0.3399, 0.3523, 0.9413], ["O", 0.8083, 0.363, 0.9106], ["Ti", 0.8128, 0.6851, 0.7855], ["O", 0.8425, 0.1755, 0.6698], ["O", 0.9923, 0.4829, 0.6696], ["O", 0.8741, 0.8668, 0.759], ["O", 0.8224, 0.1819, 0.9628], ["La", 0.2144, 0.6969, 0.9176], ["Ti", 0.709, 0.0923, 0.7042], ["O", 0.8259, 0.6506, 0.671], ["Ti", 0.0155, 0.8588, 0.9333], ["O", 0.204, 0.7287, 0.8052], ["O", 0.77, 0.9858, 0.7283], ["Ti", 0.4772, 0.4087, 0.8811], ["O", 0.6502, 0.528, 0.8993], ["O", 0.8375, 0.6748, 0.9613], ["La", 0.6936, 0.3007, 0.7649], ["Ti", 0.2056, 0.5537, 0.8202], ["O", 0.9374, 0.6349, 0.7634], ["Ti", 0.1695, 0.3664, 0.8744], ["Ti", 0.7093, 0.177, 0.9305], ["O", 0.3543, 0.3416, 0.7936], ["O", 0.3541, 0.4651, 0.9035], ["O", 0.4392, 0.9427, 0.8459], ["La", 0.8673, 0.5728, 0.8607], ["O", 0.454, 0.8126, 0.8999], ["O", 0.9909, 0.0514, 0.8434], ["O", 0.1973, 0.8072, 0.7397], ["O", 0.4061, 0.2583, 0.9103], ["O", 0.1656, 0.8403, 0.6732], ["Ti", 0.5045, 0.5104, 0.8069], ["O", 0.8485, 0.3828, 0.821], ["O", 0.087, 0.5228, 0.7269], ["O", 0.5035, 0.0411, 0.9597], ["O", 0.9905, 0.5094, 0.9614], ["O", 0.3477, 0.665, 0.6699], ["Ti", 0.2928, 0.2232, 0.7575], ["O", 0.1846, 0.3319, 0.962], ["O", 0.6747, 0.8438, 0.9627], ["O", 0.1038, 0.1362, 0.7814], ["O", 0.1251, 0.7716, 0.8626], ["O", 0.6485, 0.8285, 0.6697], ["O", 0.5829, 0.0804, 0.7327], ["Ti", 0.6631, 0.4969, 0.6924], ["Ti", 0.8907, 0.2422, 0.8227], ["O", 0.4284, 0.177, 0.7572], ["O", 0.6629, 0.4925, 0.7881], ["La", 0.3639, 0.0056, 0.7114], ["O", 0.5031, 0.5128, 0.6705], ["O", 0.6518, 0.3465, 0.6691], ["Ti", 0.0072, 0.3747, 0.7016], ["O", 0.1614, 0.5351, 0.8684], ["Ti", 0.5023, 0.6831, 0.6918], ["Ti", 0.2496, 0.8772, 0.8344], ["O", 0.624, 0.699, 0.7837], ["O", 0.3295, 0.6657, 0.9602], ["O", 0.5331, 0.104, 0.9027], ["O", 0.7407, 0.0535, 0.9089], ["O", 0.8522, 0.1575, 0.7824], ["O", 0.2153, 0.9542, 0.9143], ["O", 0.1642, 0.0571, 0.7267], ["Ti", 0.1134, 0.6416, 0.7621], ["O", 0.6783, 0.348, 0.962], ["O", 0.1479, 0.8203, 0.9624], ["O", 0.3367, 0.1834, 0.9628], ["O", 0.567, 0.4725, 0.8433], ["O", 0.5368, 0.0185, 0.6724], ["O", 0.3237, 0.3317, 0.7228], ["Ti", 0.1784, 0.1948, 0.6968], ["O", 0.9078, 0.8972, 0.9046], ["O", 0.1515, 0.3322, 0.671], ["O", 0.2845, 0.2894, 0.8571], ["La", 0.62, 0.7354, 0.9187], ["O", 0.0173, 0.0136, 0.6729], ["O", 0.7026, 0.4499, 0.7267], ["Ti", 0.6615, 0.7914, 0.746], ["Ti", 0.8746, 0.0244, 0.8777], ["O", 0.4899, 0.7619, 0.728], ["O", 0.2336, 0.037, 0.8227], ["Ti", 0.8407, 0.5041, 0.9391], ["O", 0.4901, 0.4936, 0.9623], ["O", 0.9622, 0.6623, 0.9132], ["O", 0.6865, 0.8683, 0.8694], ["O", 0.8778, 0.7242, 0.8226], ["O", 0.094, 0.3311, 0.8313], ["O", 0.8272, 0.2798, 0.7205], ["La", 0.9895, 0.8071, 0.7131], ["Ti", 0.1668, 0.1601, 0.8249], ["O", 0.0128, 0.9838, 0.9622], ["Ti", 0.3885, 0.0873, 0.9285], ["Ti", 0.5712, 0.9634, 0.8754], ["O", 0.6645, 0.6714, 0.7169]]}, "structure_after_r2scan": {"lattice_angstrom": [[9.228, 5.328, 0.0], [-9.228, 5.328, 0.0], [0.0, 0.0, 43.298]], "sites_fractional": [["Si", 0.9986, 0.496, 0.6329], ["Si", 0.167, 0.8327, 0.6354], ["Si", 0.0021, 0.0003, 0.635], ["Si", 0.1638, 0.3322, 0.6328], ["Si", 0.3335, 0.6663, 0.6324], ["Si", 0.3317, 0.1662, 0.6335], ["Si", 0.4982, 0.499, 0.6318], ["Si", 0.6657, 0.833, 0.632], ["Si", 0.5083, 0.0026, 0.6341], ["Si", 0.6651, 0.3331, 0.6318], ["Si", 0.8335, 0.6639, 0.6322], ["Si", 0.8363, 0.1678, 0.6323], ["C", 0.1661, 0.6663, 0.6196], ["C", 0.3363, 0.9999, 0.6206], ["C", 0.166, 0.1662, 0.6187], ["C", 0.3317, 0.4985, 0.6184], ["C", 0.5, 0.8338, 0.6181], ["C", 0.4975, 0.3322, 0.6182], ["C", 0.667, 0.666, 0.6184], ["C", 0.8345, 0.9987, 0.6192], ["C", 0.6692, 0.1684, 0.6183], ["C", 0.8336, 0.4988, 0.618], ["C", 0.0006, 0.8329, 0.6198], ["C", 0.0007, 0.3327, 0.6175], ["Si", 0.1665, 0.6668, 0.5754], ["Si", 0.334, 0.9997, 0.5758], ["Si", 0.1662, 0.1664, 0.5751], ["Si", 0.3327, 0.4993, 0.5747], ["Si", 0.4998, 0.8337, 0.5747], ["Si", 0.499, 0.3329, 0.5747], ["Si", 0.6668, 0.6666, 0.5747], ["Si", 0.8339, 0.9996, 0.5752], ["Si", 0.667, 0.1669, 0.5748], ["Si", 0.8336, 0.4997, 0.5746], ["Si", 0.0002, 0.8334, 0.5755], ["Si", 0.0002, 0.3331, 0.5745], ["C", 0.1667, 0.5, 0.5604], ["C", 0.3333, 0.8333, 0.5604], ["C", 0.1667, 1.0, 0.5604], ["C", 0.3333, 0.3333, 0.5604], ["C", 0.5, 0.6667, 0.5604], ["C", 0.5, 0.1667, 0.5604], ["C", 0.6667, 0.5, 0.5604], ["C", 0.8333, 0.8333, 0.5604], ["C", 0.6667, 1.0, 0.5604], ["C", 0.8333, 0.3333, 0.5604], ["C", 0.0, 0.6667, 0.5604], ["C", 0.0, 0.1667, 0.5604], ["Si", 0.1667, 0.5, 0.5166], ["Si", 0.3333, 0.8333, 0.5166], ["Si", 0.1667, 1.0, 0.5166], ["Si", 0.3333, 0.3333, 0.5166], ["Si", 0.5, 0.6667, 0.5166], ["Si", 0.5, 0.1667, 0.5166], ["Si", 0.6667, 0.5, 0.5166], ["Si", 0.8333, 0.8333, 0.5166], ["Si", 0.6667, 1.0, 0.5166], ["Si", 0.8333, 0.3333, 0.5166], ["Si", 0.0, 0.6667, 0.5166], ["Si", 0.0, 0.1667, 0.5166], ["C", 0.1667, 0.6667, 0.502], ["C", 0.3333, 0.0, 0.502], ["C", 0.1667, 0.1667, 0.502], ["C", 0.3333, 0.5, 0.502], ["C", 0.5, 0.8333, 0.502], ["C", 0.5, 0.3333, 0.502], ["C", 0.6667, 0.6667, 0.502], ["C", 0.8333, 0.0, 0.502], ["C", 0.6667, 0.1667, 0.502], ["C", 0.8333, 0.5, 0.502], ["C", 0.0, 0.8333, 0.502], ["C", 0.0, 0.3333, 0.502], ["Si", 0.1667, 0.6667, 0.4584], ["Si", 0.3333, 0.0, 0.4584], ["Si", 0.1667, 0.1667, 0.4584], ["Si", 0.3333, 0.5, 0.4584], ["Si", 0.5, 0.8333, 0.4584], ["Si", 0.5, 0.3333, 0.4584], ["Si", 0.6667, 0.6667, 0.4584], ["Si", 0.8333, 0.0, 0.4584], ["Si", 0.6667, 0.1667, 0.4584], ["Si", 0.8333, 0.5, 0.4584], ["Si", 0.0, 0.8333, 0.4584], ["Si", 0.0, 0.3333, 0.4584], ["C", 1.0, 0.5, 0.444], ["C", 0.1667, 0.8333, 0.444], ["C", 0.0, 0.0, 0.444], ["C", 0.1667, 0.3333, 0.444], ["C", 0.3333, 0.6667, 0.444], ["C", 0.3333, 0.1667, 0.444], ["C", 0.5, 0.5, 0.444], ["C", 0.6667, 0.8333, 0.444], ["C", 0.5, 1.0, 0.444], ["C", 0.6667, 0.3333, 0.444], ["C", 0.8333, 0.6667, 0.444], ["C", 0.8333, 0.1667, 0.444], ["Si", 1.0, 0.5, 0.4003], ["Si", 0.1667, 0.8333, 0.4003], ["Si", 0.0, 0.0, 0.4003], ["Si", 0.1667, 0.3333, 0.4003], ["Si", 0.3333, 0.6667, 0.4003], ["Si", 0.3333, 0.1667, 0.4003], ["Si", 0.5, 0.5, 0.4003], ["Si", 0.6667, 0.8333, 0.4003], ["Si", 0.5, 1.0, 0.4003], ["Si", 0.6667, 0.3333, 0.4003], ["Si", 0.8333, 0.6667, 0.4003], ["Si", 0.8333, 0.1667, 0.4003], ["C", 0.1667, 0.6667, 0.3857], ["C", 0.3333, 0.0, 0.3857], ["C", 0.1667, 0.1667, 0.3857], ["C", 0.3333, 0.5, 0.3857], ["C", 0.5, 0.8333, 0.3857], ["C", 0.5, 0.3333, 0.3857], ["C", 0.6667, 0.6667, 0.3857], ["C", 0.8333, 0.0, 0.3857], ["C", 0.6667, 0.1667, 0.3857], ["C", 0.8333, 0.5, 0.3857], ["C", 0.0, 0.8333, 0.3857], ["C", 0.0, 0.3333, 0.3857], ["H", 0.1667, 0.6667, 0.361], ["H", 0.3333, 0.0, 0.361], ["H", 0.1667, 0.1667, 0.361], ["H", 0.3333, 0.5, 0.361], ["H", 0.5, 0.8333, 0.361], ["H", 0.5, 0.3333, 0.361], ["H", 0.6667, 0.6667, 0.361], ["H", 0.8333, 0.0, 0.361], ["H", 0.6667, 0.1667, 0.361], ["H", 0.8333, 0.5, 0.361], ["H", 0.0, 0.8333, 0.361], ["H", 0.0, 0.3333, 0.361], ["Si", 0.9993, 0.5013, 0.9997], ["Si", 0.1622, 0.8281, 0.0002], ["Si", 0.0008, 0.9965, 0.9999], ["Si", 0.1682, 0.333, 0.0002], ["Si", 0.3323, 0.6668, 0.9981], ["Si", 0.3321, 0.1658, 0.0015], ["Si", 0.4993, 0.5003, 0.0013], ["Si", 0.6664, 0.8358, 0.9995], ["Si", 0.5001, 0.0048, 0.9985], ["Si", 0.6677, 0.3349, 0.0002], ["Si", 0.8334, 0.669, 0.9997], ["Si", 0.8319, 0.1672, 0.0], ["C", 0.1663, 0.6649, 0.0144], ["C", 0.3311, 0.9982, 0.0138], ["C", 0.1654, 0.1656, 0.0146], ["C", 0.3333, 0.5009, 0.0144], ["C", 0.4988, 0.8361, 0.013], ["C", 0.5, 0.3333, 0.0147], ["C", 0.6661, 0.6673, 0.014], ["C", 0.8353, 0.0014, 0.0138], ["C", 0.6658, 0.1678, 0.0146], ["C", 0.8332, 0.5017, 0.0144], ["C", 0.9985, 0.8316, 0.0153], ["C", 0.0011, 0.3344, 0.0133], ["Si", 0.1666, 0.6661, 0.0579], ["Si", 0.3329, 0.9992, 0.0579], ["Si", 0.166, 0.1662, 0.0582], ["Si", 0.3332, 0.5005, 0.058], ["Si", 0.4994, 0.834, 0.0572], ["Si", 0.5003, 0.3333, 0.0583], ["Si", 0.6666, 0.6667, 0.0579], ["Si", 0.8338, 0.0002, 0.0577], ["Si", 0.6662, 0.1665, 0.058], ["Si", 0.8335, 0.5006, 0.058], ["Si", 0.9994, 0.8326, 0.0583], ["Si", 0.0005, 0.3337, 0.0577], ["C", 0.1667, 0.5, 0.0726], ["C", 0.3333, 0.8333, 0.0726], ["C", 0.1667, 1.0, 0.0726], ["C", 0.3333, 0.3333, 0.0726], ["C", 0.5, 0.6667, 0.0726], ["C", 0.5, 0.1667, 0.0726], ["C", 0.6667, 0.5, 0.0726], ["C", 0.8333, 0.8333, 0.0726], ["C", 0.6667, 1.0, 0.0726], ["C", 0.8333, 0.3333, 0.0726], ["C", 0.0, 0.6667, 0.0726], ["C", 0.0, 0.1667, 0.0726], ["Si", 0.1667, 0.5, 0.1163], ["Si", 0.3333, 0.8333, 0.1163], ["Si", 0.1667, 1.0, 0.1163], ["Si", 0.3333, 0.3333, 0.1163], ["Si", 0.5, 0.6667, 0.1163], ["Si", 0.5, 0.1667, 0.1163], ["Si", 0.6667, 0.5, 0.1163], ["Si", 0.8333, 0.8333, 0.1163], ["Si", 0.6667, 1.0, 0.1163], ["Si", 0.8333, 0.3333, 0.1163], ["Si", 0.0, 0.6667, 0.1163], ["Si", 0.0, 0.1667, 0.1163], ["C", 0.1667, 0.6667, 0.1309], ["C", 0.3333, 0.0, 0.1309], ["C", 0.1667, 0.1667, 0.1309], ["C", 0.3333, 0.5, 0.1309], ["C", 0.5, 0.8333, 0.1309], ["C", 0.5, 0.3333, 0.1309], ["C", 0.6667, 0.6667, 0.1309], ["C", 0.8333, 0.0, 0.1309], ["C", 0.6667, 0.1667, 0.1309], ["C", 0.8333, 0.5, 0.1309], ["C", 0.0, 0.8333, 0.1309], ["C", 0.0, 0.3333, 0.1309], ["Si", 0.1667, 0.6667, 0.1745], ["Si", 0.3333, 0.0, 0.1745], ["Si", 0.1667, 0.1667, 0.1745], ["Si", 0.3333, 0.5, 0.1745], ["Si", 0.5, 0.8333, 0.1745], ["Si", 0.5, 0.3333, 0.1745], ["Si", 0.6667, 0.6667, 0.1745], ["Si", 0.8333, 0.0, 0.1745], ["Si", 0.6667, 0.1667, 0.1745], ["Si", 0.8333, 0.5, 0.1745], ["Si", 0.0, 0.8333, 0.1745], ["Si", 0.0, 0.3333, 0.1745], ["C", 1.0, 0.5, 0.1889], ["C", 0.1667, 0.8333, 0.1889], ["C", 0.0, 0.0, 0.1889], ["C", 0.1667, 0.3333, 0.1889], ["C", 0.3333, 0.6667, 0.1889], ["C", 0.3333, 0.1667, 0.1889], ["C", 0.5, 0.5, 0.1889], ["C", 0.6667, 0.8333, 0.1889], ["C", 0.5, 1.0, 0.1889], ["C", 0.6667, 0.3333, 0.1889], ["C", 0.8333, 0.6667, 0.1889], ["C", 0.8333, 0.1667, 0.1889], ["Si", 1.0, 0.5, 0.2326], ["Si", 0.1667, 0.8333, 0.2326], ["Si", 0.0, 0.0, 0.2326], ["Si", 0.1667, 0.3333, 0.2326], ["Si", 0.3333, 0.6667, 0.2326], ["Si", 0.3333, 0.1667, 0.2326], ["Si", 0.5, 0.5, 0.2326], ["Si", 0.6667, 0.8333, 0.2326], ["Si", 0.5, 1.0, 0.2326], ["Si", 0.6667, 0.3333, 0.2326], ["Si", 0.8333, 0.6667, 0.2326], ["Si", 0.8333, 0.1667, 0.2326], ["C", 0.1667, 0.6667, 0.2472], ["C", 0.3333, 0.0, 0.2472], ["C", 0.1667, 0.1667, 0.2472], ["C", 0.3333, 0.5, 0.2472], ["C", 0.5, 0.8333, 0.2472], ["C", 0.5, 0.3333, 0.2472], ["C", 0.6667, 0.6667, 0.2472], ["C", 0.8333, 0.0, 0.2472], ["C", 0.6667, 0.1667, 0.2472], ["C", 0.8333, 0.5, 0.2472], ["C", 0.0, 0.8333, 0.2472], ["C", 0.0, 0.3333, 0.2472], ["H", 0.1667, 0.6667, 0.2719], ["H", 0.3333, 0.0, 0.2719], ["H", 0.1667, 0.1667, 0.2719], ["H", 0.3333, 0.5, 0.2719], ["H", 0.5, 0.8333, 0.2719], ["H", 0.5, 0.3333, 0.2719], ["H", 0.6667, 0.6667, 0.2719], ["H", 0.8333, 0.0, 0.2719], ["H", 0.6667, 0.1667, 0.2719], ["H", 0.8333, 0.5, 0.2719], ["H", 0.0, 0.8333, 0.2719], ["H", 0.0, 0.3333, 0.2719], ["O", 0.0351, 0.2023, 0.7239], ["Ti", 0.9445, 0.0767, 0.7564], ["O", 0.3214, 0.1686, 0.6716], ["O", 0.0354, 0.2101, 0.894], ["O", 0.7903, 0.1107, 0.8507], ["O", 0.3918, 0.5676, 0.8217], ["O", 0.133, 0.4737, 0.7841], ["Ti", 0.3416, 0.3427, 0.9415], ["O", 0.8114, 0.3515, 0.9105], ["Ti", 0.8174, 0.6712, 0.7852], ["O", 0.8454, 0.1707, 0.6698], ["O", 0.9928, 0.4788, 0.6702], ["O", 0.875, 0.8515, 0.759], ["O", 0.8225, 0.1755, 0.9627], ["La", 0.2138, 0.6856, 0.9182], ["Ti", 0.7104, 0.0786, 0.7038], ["O", 0.8251, 0.6477, 0.6708], ["Ti", 0.0172, 0.8494, 0.9345], ["O", 0.2196, 0.7182, 0.8044], ["O", 0.7716, 0.9729, 0.7288], ["Ti", 0.485, 0.3965, 0.8817], ["O", 0.6582, 0.5109, 0.9013], ["O", 0.8392, 0.6726, 0.9609], ["La", 0.7001, 0.2902, 0.7633], ["Ti", 0.2143, 0.541, 0.8206], ["O", 0.9472, 0.6226, 0.765], ["Ti", 0.1777, 0.3515, 0.8742], ["Ti", 0.7122, 0.1665, 0.9298], ["O", 0.3595, 0.3214, 0.7946], ["O", 0.3643, 0.4558, 0.9032], ["O", 0.4448, 0.9275, 0.8467], ["La", 0.8728, 0.5594, 0.86], ["O", 0.4593, 0.7974, 0.9011], ["O", 0.0041, 0.0361, 0.8447], ["O", 0.199, 0.7903, 0.7385], ["O", 0.4115, 0.2476, 0.911], ["O", 0.1651, 0.8348, 0.6731], ["Ti", 0.5112, 0.4917, 0.8072], ["O", 0.859, 0.3743, 0.822], ["O", 0.0914, 0.5041, 0.7276], ["O", 0.5033, 0.0334, 0.9603], ["O", 0.9863, 0.504, 0.9613], ["O", 0.3495, 0.6637, 0.6702], ["Ti", 0.2952, 0.2101, 0.7569], ["O", 0.1878, 0.3274, 0.962], ["O", 0.6699, 0.8375, 0.9626], ["O", 0.1063, 0.1216, 0.7815], ["O", 0.1315, 0.7527, 0.8618], ["O", 0.6501, 0.8255, 0.6703], ["O", 0.5852, 0.0663, 0.7325], ["Ti", 0.6666, 0.4929, 0.6924], ["Ti", 0.9023, 0.2339, 0.822], ["O", 0.4358, 0.1707, 0.7551], ["O", 0.6678, 0.4758, 0.7881], ["La", 0.3653, 0.9932, 0.7105], ["O", 0.5044, 0.5097, 0.6706], ["O", 0.6537, 0.3424, 0.6694], ["Ti", 0.0079, 0.363, 0.7005], ["O", 0.1688, 0.5196, 0.8684], ["Ti", 0.5025, 0.6775, 0.6918], ["Ti", 0.2583, 0.8624, 0.8342], ["O", 0.6258, 0.6799, 0.7837], ["O", 0.3241, 0.659, 0.9609], ["O", 0.535, 0.0896, 0.9031], ["O", 0.7469, 0.0455, 0.9081], ["O", 0.8563, 0.1461, 0.7821], ["O", 0.2182, 0.9435, 0.9145], ["O", 0.1655, 0.0448, 0.7266], ["Ti", 0.1215, 0.628, 0.7622], ["O", 0.6777, 0.3453, 0.962], ["O", 0.1478, 0.8139, 0.9628], ["O", 0.3362, 0.1758, 0.963], ["O", 0.5781, 0.4601, 0.8441], ["O", 0.5375, 0.013, 0.672], ["O", 0.3236, 0.3205, 0.7232], ["Ti", 0.1769, 0.1822, 0.6966], ["O", 0.9102, 0.8866, 0.9052], ["O", 0.1516, 0.3256, 0.6713], ["O", 0.2948, 0.2756, 0.8572], ["La", 0.6307, 0.7236, 0.9196], ["O", 0.0185, 0.0088, 0.6729], ["O", 0.7279, 0.4603, 0.726], ["Ti", 0.6613, 0.7782, 0.7467], ["Ti", 0.8831, 0.0138, 0.8775], ["O", 0.4905, 0.7525, 0.7287], ["O", 0.2427, 0.0218, 0.8222], ["Ti", 0.8354, 0.4946, 0.9379], ["O", 0.4902, 0.4876, 0.9623], ["O", 0.9642, 0.6543, 0.9129], ["O", 0.692, 0.8559, 0.8701], ["O", 0.8792, 0.7117, 0.8224], ["O", 0.1032, 0.3153, 0.8315], ["O", 0.8278, 0.2659, 0.7202], ["La", 0.9902, 0.7906, 0.7129], ["Ti", 0.1762, 0.1458, 0.8247], ["O", 0.0138, 0.9784, 0.9623], ["Ti", 0.3902, 0.0764, 0.9291], ["Ti", 0.5753, 0.9458, 0.877], ["O", 0.6609, 0.6601, 0.7171]]}, "definitions": "The barrier for holes is the channel's valence edge less the insulator's, and that for electrons is the insulator's conduction edge less the channel's. By our own rule, the glass's valence edge passes over one filled level for every 20 anions, which in oxides usually puts it 0.2 to 0.7 eV under the highest, and with nitrogen can put it further. Its conduction edge passes over up to as many empty levels that are spread over fewer than ten atoms.", "run_times": ["r²SCAN and HSE06 on the channel's crystal (8 atoms): 8 s on 16 vCPUs (Intel Xeon).", "melt, quench and vibrations of the glass with PET-MAD, 6 runs (116 atoms): 938 to 2,749 s each on 4 vCPUs (AMD EPYC, Intel Xeon).", "r²SCAN relaxation of the glass in the DFT code, 6 runs (116 atoms): 180 to 1,814 s each on 16 vCPUs (AMD EPYC, Intel Xeon).", "levels of the glass in the DFT code, once with HSE06 and twice with dielectric-dependent PBE0, 6 runs (116 atoms): 400 to 1,444 s each on 16 vCPUs (AMD EPYC, Intel Xeon).", "melt and quench of the insulator on the channel with PET-MAD, 10 runs (267 atoms): 861 to 1,700 s each on 16 vCPUs (AMD EPYC, Intel Xeon).", "r²SCAN relaxation of the stack in the DFT code, 10 runs (363 atoms): 180 to 824 s each on 16 vCPUs (AMD EPYC, Intel Xeon)."]}